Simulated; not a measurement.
{"formula": "LaCuSe2", "space_group": "P2_1/c", "property": "electric field gradients and quadrupole couplings", "method": {"name": "r²SCAN", "program": "dft", "known_error": "In our tests on 74 crystals, 83 quadrupole couplings of various elements lay typically 10% from the measured ones, and within 25% four times in five, though small ones can be far off."}, "notes": ["The gradients are for atoms at rest. Vzz is the tensor's principal value of largest size. A coupling is the size of eQVzz/h, for the isotope's tabulated quadrupole moment Q (Stone, IAEA, INDC(NDS)-0833, 2021). A site's number counts its element's sites in the structure's order.", "The remaining notes are on the crystal's structure and ground state.", "r²SCAN puts Cu's and Ag's filled d levels too high, so such a compound's gap is typically 0.6 to 1.1 eV too narrow, and can close."], "structure": {"cell": {"a": 6.853, "b": 7.596, "c": 7.24, "beta": 97.26}, "sites": [["La", "4e", 0.191, 0.0503, 0.2999], ["Cu", "4e", 0.4314, 0.6571, 0.452], ["Se", "4e", 0.0901, 0.7249, 0.4985], ["Se", "4e", 0.4088, 0.1144, 0.7229]], "relaxed_in": "r²SCAN", "starting_structure": "a measured one from the Crystallography Open Database"}, "values": {"sites": {"La": {"Vzz_1e21_V_per_m2": -7.76, "asymmetry": 0.17, "isotope": "139La", "quadrupole_coupling_size_MHz": 38.7, "highest_NQR_line_MHz": 8.26}, "Cu": {"Vzz_1e21_V_per_m2": 1.63, "asymmetry": 0.33, "Vzz_axis": "at 85° to its shortest bond (to Se)", "isotope": "63Cu", "quadrupole_coupling_size_MHz": 8.66, "highest_NQR_line_MHz": 4.41}, "Se1": {"Vzz_1e21_V_per_m2": 10.2, "asymmetry": 0.56}, "Se2": {"Vzz_1e21_V_per_m2": 18.0, "asymmetry": 0.37}}}, "ground_state": {"method": "r²SCAN", "program": "dft", "energy_above_hull_meV_per_atom": 0, "magnetic_order": "none"}, "notes_on_the_results": {"notes": ["By Löwdin's projections, Cu's d orbitals hold 9.81 electrons, and dxy + dx²−y² − (dxz + dyz)/2 − dz² is −0.01, with z along the axis of Vzz. These counts move charge from anions to cations, so they compare only between sites with like neighbours, and to about 0.03 electron. A positive imbalance makes Vzz more positive, but uneven p orbitals, which aren't counted, often outweigh it."]}, "run_times": {"this_property": ["r²SCAN single point with electric field gradients (16 atoms, 108 k-points): 15 s on 16 vCPUs (AMD EPYC).", "r²SCAN single point (16 atoms, 108 k-points): 17 s on 16 vCPUs (AMD EPYC).", "Together these used 8.5 vCPU-minutes."]}}